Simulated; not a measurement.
{"formula": "CaNiIn", "space_group": "Pnma", "property": "electric field gradients and quadrupole couplings", "method": {"name": "r²SCAN", "program": "our DFT code", "known_error": "In our tests on 74 crystals, 83 quadrupole couplings of various elements lay typically 10% from the measured ones, and within 25% four times in five, though small ones can be far off."}, "notes": ["The gradients are for atoms at rest. Vzz is the tensor's principal value of largest size. A coupling is the size of eQVzz/h, for the isotope's tabulated quadrupole moment Q (Stone, IAEA, INDC(NDS)-0833, 2021).", "Spin–orbit coupling is left out, which can move the gradients at and beside In. In our tests it moved some heavy elements' by next to nothing, and Bi's in Bi₂Se₃ by over half.", "The gradient at Ni is less sure than the known error says. In our repeats of gradients over 0.3 × 10²¹ V/m² that passed our other checks, our DFT code's and VASP's sizes differed by over a quarter at 17 of 48 sites of Ni and 12 of 44 of Ir, against 4% of all others."], "caution": "Some of these results are doubtful; see the notes after them.", "structure": {"cell": {"a": 7.621, "b": 4.691, "c": 7.116}, "sites": [["Ca", "4c", 0.0249, 0.25, 0.19], ["Ni", "4c", 0.3497, 0.25, 0.9321], ["In", "4c", 0.189, 0.25, 0.6085]], "relaxed_in": "r²SCAN", "starting_structure": "a calculated one from the Open Quantum Materials Database"}, "values": {"sites": {"Ca": {"Vzz_1e21_V_per_m2": 1.39, "asymmetry": 0.52, "isotope": "43Ca", "quadrupole_coupling_size_MHz": 1.38, "highest_NQR_line_MHz": 0.286}, "Ni": {"Vzz_1e21_V_per_m2": 1.57, "asymmetry": 0.33, "isotope": "61Ni", "quadrupole_coupling_size_MHz": 6.17, "highest_NQR_line_MHz": 3.14}, "In": {"Vzz_1e21_V_per_m2": 8.62, "asymmetry": 0.21, "Vzz_axis": "at 65° to its shortest bond (to Ni)", "isotope": "115In", "quadrupole_coupling_size_MHz": 161, "highest_NQR_line_MHz": 26.7}}}, "ground_state": {"method": "r²SCAN", "program": "our DFT code", "energy_above_hull_meV_per_atom": 58, "magnetic_order": "none"}, "notes_on_the_results": {"notes": ["By Löwdin's projections, In's p orbital along the axis of Vzz holds 0.83 electrons, and the two across it 0.88 each on average. These counts move charge from anions to cations, so they compare only between sites with like neighbours, and to about 0.03 electron. In our tests an imbalance of under 0.2 electron followed the gradient poorly.", "At Ca and Ni, a coarser mesh of k-points may change the gradient by up to a quarter, or by 0.04 × 10²¹ V/m² where it is small.", "The remaining notes are on the crystal's structure and ground state.", "Started from a learned potential's guess instead, DFT relaxes the crystal into another form, with space group Pnma and 20.86 Å³ per atom, which is 12 meV per atom lower.", "Another structure of this formula, one built by analogy with a form of CaPdIn, in space group Pnma too but with its atoms arranged differently, lies 11 meV per atom below the crystal."]}, "run_times": {"this_property": ["Our DFT code, r²SCAN single point with electric field gradients, 2 runs (12 atoms): 18 s (350 k-points) and 46 s (756 k-points) on 16 vCPUs (Intel Xeon).", "Our DFT code, r²SCAN single point (12 atoms, 350 k-points): 22 s on 16 vCPUs (Intel Xeon).", "Together these used 23 vCPU-minutes."]}}